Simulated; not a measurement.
{"formula": "SrCa2Sc6O12", "space_group": "P-3", "property": "lattice thermal conductivity", "of": {"temperature_K": 300}, "method": {"name": "harmonic phonons by finite displacements in r²SCAN", "program": "Our DFT code for the forces and phonopy 4.13 for the interpolation, with our own scripts for the force constants and sums", "known_error": "In our tests of r²SCAN, 11 of 136 crystals with a measured structure had an imaginary mode, and in 7 crystals whose lowest mode was at 20i to 73i cm⁻¹, VASP's lay within 9 cm⁻¹ of it."}, "notes": ["The remaining notes are on the crystal's structure and ground state.", "The gap in r²SCAN is typically 20 to 30% too narrow, by our tests."], "caution": "Some of these results are doubtful; see the notes after them.", "values": {"conductivity_W_per_m_K": null}, "structure": {"cell": {"a": 9.632, "c": 3.164}, "sites": [["Sr", "1a", 0, 0, 0], ["Ca", "2d", "1/3", "2/3", 0.2483], ["Sc", "6g", 0.002, 0.3501, 0.2552], ["O", "6g", 0.1078, 0.8099, 0.2467], ["O", "6g", 0.1275, 0.525, 0.7498]], "relaxed_in": "r²SCAN", "starting_structure": "a calculated one from the Materials Project"}, "ground_state": {"method": "r²SCAN", "program": "our DFT code", "energy_above_hull_meV_per_atom": 30, "magnetic_order": "none"}, "notes_on_the_results": {"notes": ["No conductivity was calculated, since the Boltzmann equation needs every phonon to be real.", "There are imaginary modes at 2 of the 6 wavevectors that were calculated. The lowest calculated mode is 65i cm⁻¹ at M. It has 84% of its kinetic energy on Sr and 14% on O, and moves the atoms mostly along c. Sr moves furthest. So the crystal would distort at 0 K, unless zero-point motion prevents it. Heat can make such a structure stable, which harmonic phonons can't show."]}, "run_times": {"this_property": ["Our DFT code, r²SCAN single point, 23 runs (21 atoms, 48 k-points): 16 to 31 s each on 4 vCPUs (AMD EPYC), summing to 10 min.", "Our DFT code, r²SCAN single point, 120 runs: from 13 s (42 atoms, 24 k-points) to 64 s (84 atoms, 12 k-points) on 16 vCPUs (AMD EPYC), summing to 56 min.", "Our DFT code, r²SCAN DFPT permittivity and Born charges with their ground state (21 atoms, 45 k-points, further k-points of its own for the field's response): 21 s on 16 vCPUs (AMD EPYC).", "phonopy, phonon spectrum and thermal properties from given force constants (21 atoms): 10 s on 4 vCPUs (AMD EPYC).", "phonopy, phonon density of states from given force constants (21 atoms): 6 s on 4 vCPUs (AMD EPYC).", "Together these used 16 vCPU-hours."]}}